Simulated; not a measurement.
{"formula": "CeCm4N5", "space_group": "R-3m", "property": "optical response and colour of a metal", "method": {"name": "r²SCAN", "program": "dft", "known_error": "In our tests on 21 metals, its reflectance near 633 nm missed the measured one by 4 percentage points in the median, but by 19 to 28 in copper, TiN and AuAl₂, and in an earlier test by 38 in VN."}, "notes": ["The spectrum is that of independent particles, without local fields or spin–orbit coupling. The free electrons' damping isn't calculated, but taken as 0.1 eV. The transitions between bands are smeared by 0.1 eV, and their lifetimes, which would smooth peaks and dips, are left out.", "A reflectance is a flat surface's at normal incidence, and the colour is that of its mirror reflection in daylight. They and ε are means over polarisations. The film is free-standing and has that mean ε, and the sunlight is AM1.5G. The sphere is far smaller than the wavelength, and a value for a range is a mean over photon energy.", "These are the figures of the magnetic order that is given, and can change much with that order. The plasma energy and colour can be far off if the moments are false. Correlation, which makes the electrons of a narrow f band heavier, is left out, so the real plasma energies are probably lower. r²SCAN misplaces the f levels of Ce and Cm, so the transitions from or to them are unreliable.", "The lowest plasmon is taken as the first energy at which ε₁ rises through zero with an ε₂ under 2, or under 5 if that zero is sharp. The strongest peak of energy loss can lie far higher. Over 8 eV ε₁ often grazes zero, so the plasmon can be many eV wide, and another zero could have counted. Its energy hasn't been tested against measurement.", "The remaining notes are on the crystal's structure and ground state.", "Nearly all the compounds of Cm from which the hull is built are copies of like elements' compounds, so a missing competing phase is likelier than usual.", "r²SCAN leaves the 4f electron of trivalent Ce at the Fermi level, which can make an insulator a metal. A partly filled 4f shell has several states in r²SCAN, and a calculation can end in one that is up to 0.1 eV per atom above the lowest.", "r²SCAN can give a metal moments that are too large, or that the real one lacks, and can choose the wrong order."], "caution": "The crystal's structure or ground state is in some doubt; see the notes after the results.", "values": {"unscreened_plasma_energy_of_free_electrons_eV": 2.0, "least_unscreened_plasma_energy_over_polarisations_eV": 1.09, "polarisation_of_plasmon_and_onset": "across c", "lowest_plasmon_eV": 14.97, "interband_onset_eV": null, "reflectance_percent": {"450 nm": 28, "550 nm": 28, "633 nm": 32, "650 nm": 32}, "permittivity_at_633_nm": {"ε1": 5.7, "ε2": 7.8}, "interband_ε2": {"0.5 eV": 16, "0.75 eV": 8.9, "1 eV": 7.5, "1.25 eV": 8.8, "1.5 eV": 8.9, "2 eV": 7.7, "3 eV": 6.3, "5 eV": 5.8}, "colour_CIELAB": {"L*": 61, "a*": 4, "b*": 2, "C*": 4}, "sunlight_absorbed_by_an_opaque_piece_percent": 67, "daylight_through_a_10_nm_film_percent": 52, "width_of_hyperbolic_range_eV": 0.0, "absorption_of_a_small_sphere_in_water_um2_per_um3": {"400 to 700 nm": 13, "700 to 1350 nm": 6.5}, "mean_interband_ε2_from_800_to_2500_nm": 9.3}, "structure": {"cell": {"a": 3.565, "c": 43.686}, "sites": [["Ce", "3a", 0, 0, 0], ["Cm", "6c", 0, 0, 0.1998], ["Cm", "6c", 0, 0, 0.4008], ["N", "3b", 0, 0, 0.5], ["N", "6c", 0, 0, 0.0998], ["N", "6c", 0, 0, 0.3006]], "relaxed_in": "r²SCAN", "starting_structure": "a guess, made by putting other elements into another crystal's structure, with its cell estimated from like compounds, by learned potentials and a fit to DFT's volumes"}, "ground_state": {"method": "r²SCAN", "program": "dft", "energy_above_hull_meV_per_atom": 0, "magnetic_order": "ferromagnetic", "kind_of_order_is_decided_in_this_method": false}, "notes_on_the_results": {"notes": ["The free electrons' plasma energy is 2.00 eV (2.3 across c and 1.1 along c). The plasmon is given for light polarised across c, where the crystal conducts best. That polarisation's ε₁ first rises through zero at 0.71 eV, but with an ε₂ of 7.8 that is too damped to count as a plasmon. The lowest zero that is sharp, or has little loss, is the plasmon at 14.97 eV.", "Up to 8 eV, the mean ε₂ of the transitions between bands has local peaks of 9.2 at 1.4 eV and 6.3 at 5.6 eV. For light polarised across c, the ε₂ of the transitions between bands is already over 1 at 0.3 eV, the lowest energy that is looked at, so no onset is given. A clear window, in which it stays under 1 just above the plasmon, is looked for only where the plasmon lies under 5 eV.", "Between 0.5 and 5 eV, a small sphere of it in water absorbs with its most prominent peak at 0.71 eV, where its cross-section for each volume is 6.7 μm² per μm³ and ε is −0.04 + 7.8i for the polarisation that absorbs most. By 5 eV that cross-section has risen further, to 32. The sphere's plasmon needs ε₁ near −3.5 and a small ε₂.", "From 0.3 eV, the lowest energy that is looked at, to 0.71 eV, ε₁ is negative for one polarisation and positive for another. But to count as hyperbolic it has to be larger in size than ε₂ in both, and no such range is 0.05 eV wide. Within that stretch it comes nearest at 0.30 eV, where ε is −34 + 38i across c and 18 + 20i along c.", "The remaining notes are on the crystal's structure and ground state.", "The magnetic order is undecided, since the lowest states are too close to rank with confidence."]}, "run_times": {"this_property": ["r²SCAN single point with independent-particle optics (10 atoms, 1,600 k-points, 109 empty bands, k·p interpolation between the k-points, spin-polarised): 57 min on 16 vCPUs (Intel Xeon)."]}}